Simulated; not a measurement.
{"formula": "Ag4ZnGa3", "space_group": "Immm", "property": "relaxed structure and formation energy", "method": {"name": "r²SCAN", "program": "dft", "known_error": "On alloys and other crystals with few anions or none in our tests, it missed measured formation enthalpies by 0.05 eV per atom and volumes by 1.5% on average. Its competing phases and elements may have used any of our builds. Put on one zero, their energies agreed within 0.13 meV per atom in nine of ten, but about one magnetic run in fifty ended in another state."}, "notes": ["The hull is built from a list of measured and predicted phases of these elements, in the same method. Most of those were relaxed by a learned potential and then loosely by DFT, which in a few left the potential's cell as it was.", "In our tests the cohesive energies of 22 transition metals missed by 0.4 eV per atom on average, and a compound carries its elements' errors in proportion.", "The states at the Fermi level are averaged over about 0.1 eV.", "A label such as Ag1 counts that element's sites, in the structure's order.", "The formation energy is relative to fcc Ag, hcp Zn and α-Ga.", "Our list of phases has no other structure of this formula, so none was compared."], "structure": {"cell": {"a": 2.909, "b": 5.091, "c": 18.326}, "sites": [["Ag", "4i", 0, 0, 0.1219], ["Ag", "4i", 0, 0, 0.3739], ["Zn", "2b", 0, 0.5, 0.5], ["Ga", "2d", 0.5, 0, 0.5], ["Ga", "4j", 0.5, 0, 0.2475]], "relaxed_in": "r²SCAN", "before_relaxation": {"source": "a calculated one from the Alexandria database", "space_group": "C2/m", "cell": {"a": 18.552, "b": 4.995, "c": 3.065, "beta": 98.86}, "sites": [["Ag", "4i", 0.1213, 0, 0.6189], ["Ag", "4i", 0.3732, 0, 0.8737], ["Zn", "2a", 0, 0, 0], ["Ga", "2d", 0, 0.5, 0.5], ["Ga", "4i", 0.2468, 0, 0.246]]}}, "values": {"formation_energy_eV_per_atom": 0.063, "energy_above_hull_meV_per_atom": 90, "cohesive_energy_eV_per_atom": 2.62, "band_gap_eV": 0.0, "states_at_fermi_level_per_eV_per_atom": 0.26, "unenhanced_sommerfeld_coefficient_mJ_per_K2_per_mol_of_atoms": 0.61, "density_g_per_cm3": 8.64, "volume_Å3_per_atom": 16.96, "magnetic_order": "none", "dimensions_of_bonding": 3, "is_polar": false, "nearest_neighbours_Å": {"Ag–Zn": 2.67, "Ag–Ga": 2.72}, "neighbours": {"Ag1": "2 Zn at 2.67 Å, 2 Ga at 2.72 Å and 6 Ag (2 at 2.91 and 4 at 2.93 Å)", "Ag2": "4 Ga (2 at 2.73 and 2 at 2.74 Å) and 6 Ag (2 at 2.91 and 4 at 2.93 Å)", "Zn": "4 Ag at 2.67 Å, 2 Zn at 2.91 Å and 4 Ga at 2.93 Å", "Ga1": "4 Ag at 2.73 Å, 2 Ga at 2.91 Å and 4 Zn at 2.93 Å", "Ga2": "4 Ag (2 at 2.72 and 2 at 2.74 Å) and 6 Ga (2 at 2.91 and 4 at 2.93 Å)"}, "lowest_mixture_of_other_formulas": [{"formula": "Ag4ZnGa", "space_group": "Pnma", "share_of_atoms": 0.75, "formation_energy_eV_per_atom": -0.036, "structure_is_from": "Alexandria"}, {"formula": "Ga", "share_of_atoms": 0.25}], "energy_above_that_mixture_meV_per_atom": 90}, "notes_on_the_results": {"notes": ["DFT reaches this structure both by itself and after a learned potential has taken the relaxation's first steps. No distortion of lower symmetry was looked for, except any that an order of spins or orbitals brings, so the crystal may be unstable against one.", "The crystal's relaxation began in space group C2/m with 8 atoms in the primitive cell, and ended within 0.03 Å of the higher symmetry of space group Immm.", "No lower state came from starting with parallel spins."]}, "run_times": {"relaxation_and_ground_state": ["The learned potential PET-MAD, first guess at the structure, which DFT may not use (8 atoms): 13 s on 4 vCPUs (AMD EPYC).", "r²SCAN single point, 5 runs (8 atoms): from 8 s (72 k-points, spin-polarised) to 18 s (240 k-points, spin-polarised, light settings) on 4 vCPUs (AMD EPYC), summing to 61 s.", "r²SCAN relaxation, 2 runs (8 atoms): 13 s (270 k-points, 6 steps) and 22 s (624 k-points, 7 steps) on 16 vCPUs (AMD EPYC).", "r²SCAN relaxation (8 atoms, 112 k-points, 7 steps): 17 s on 4 vCPUs (AMD EPYC).", "r²SCAN single point with band energies (8 atoms, 378 k-points, bands at 418 k-points): 13 s on 16 vCPUs (AMD EPYC).", "Together these used 19 vCPU-minutes."]}}